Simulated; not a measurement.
{"formula": "Ba3NiTa2O9", "space_group": "P-3m1", "property": "band gap and magnetic moments under pressure", "method": {"name": "r²SCAN+U (U = 2.4 eV on Ni), from cells of slightly less and more volume with the shape and atoms relaxed, at 0 K", "program": "dft", "known_error": "In our tests of r²SCAN on nine mostly stiff crystals without moments, the gap's dE/d ln V was on average 1.0 eV from the measured one and its dE/dP 7 meV per GPa, though a soft crystal's error per GPa can be many times that, and those tests say nothing of a magnet's slopes."}, "notes": ["The slopes leave out spin–orbit coupling, which can change them.", "The remaining notes are on the crystal's structure and ground state.", "In our tests on oxides of divalent Mn or Ni, the gap in r²SCAN with a U was mostly too narrow, by up to 1.8 eV.", "r²SCAN+U can choose the wrong magnetic order, or give one to a crystal that really has none."], "caution": "Some of these results are doubtful; see the notes after them.", "structure": {"cell": {"a": 5.764, "c": 7.091}, "sites": [["Ba", "1a", 0, 0, 0], ["Ba", "2d", "1/3", "2/3", 0.3387], ["Ni", "1b", 0, 0, 0.5], ["Ta", "2d", "1/3", "2/3", 0.8233], ["O", "3e", 0.5, 0, 0], ["O", "6i", 0.1715, 0.8285, 0.6751]], "relaxed_in": "r²SCAN+U (U = 2.4 eV on Ni)", "starting_structure": "a measured one from the Crystallography Open Database"}, "values": {"gap_slope_with_pressure_meV_per_GPa": null, "gap_slope_with_log_volume_eV": null, "least_direct_gap_slope_with_log_volume_eV": -1.94, "log_moment_slope_with_log_volume": -0.06, "hydrostatic_bulk_modulus_GPa": 154}, "ground_state": {"method": "r²SCAN+U", "program": "dft", "energy_above_hull_meV_per_atom": 0, "band_gap_eV": 3.98, "band_gap_with_spin_orbit_eV": 3.89, "magnetic_order": "antiferromagnetic"}, "notes_on_the_results": {"notes": ["With 2% less and more volume (steps of 0.02 in ln V), and the shape and atoms relaxed, in the same magnetic order, the pressure changes by +3.22 and −2.93 GPa, which is a bulk modulus of 154 GPa. Each 1% of volume changes a by 0.34% and c by 0.33%.", "The r²SCAN+U gap changes by −61 meV when squeezed and by +22 meV when stretched. Those make no single slope. The squeezed side alone gives a dE/d ln V of 3.07 eV and the stretched side 1.08, and neither counts as a result.", "The least direct gap changes by +39 meV when squeezed and by −38 meV when stretched, so its dE/d ln V is −1.94 eV and its dE/dP is 12.6 meV per GPa.", "The integral of the spin density's size, which is 0.14 μB per atom, changes by +0.12% when squeezed and by −0.12% when stretched, so d ln m/d ln V is −0.06."]}, "run_times": {"this_property": ["r²SCAN+U relaxation in a fixed cell, 7 runs (30 atoms, 96 k-points, spin-polarised): from 34 s (2 steps) to 59 s (5 steps) on 16 vCPUs (AMD EPYC), summing to 5.5 min.", "r²SCAN+U single point with band energies, 3 runs (30 atoms, 96 k-points, bands at 32 k-points, spin-polarised): 25 to 35 s each on 16 vCPUs (AMD EPYC), summing to 92 s.", "Together these used 1.9 vCPU-hours."]}}